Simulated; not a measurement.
{"formula": "Mg8AuSn2", "space_group": "Immm", "property": "optical response and colour of a metal", "method": {"name": "r²SCAN", "program": "dft", "known_error": "In our tests on 21 metals, its reflectance near 633 nm missed the measured one by 4 percentage points in the median, but by 19 to 28 in copper, TiN and AuAl₂, and in an earlier test by 38 in VN."}, "notes": ["The spectrum is that of independent particles, without local fields or spin–orbit coupling. The free electrons' damping isn't calculated, but taken as 0.1 eV. The transitions between bands are smeared by 0.1 eV, and their lifetimes, which would smooth peaks and dips, are left out.", "A reflectance is a flat surface's at normal incidence, and the colour is that of its mirror reflection in daylight. They and ε are means over polarisations. The film is free-standing and has that mean ε, and the sunlight is AM1.5G. The sphere is far smaller than the wavelength, and a value for a range is a mean over photon energy.", "The lowest plasmon is taken as the first energy at which ε₁ rises through zero with an ε₂ under 2, or under 5 if that zero is sharp. The strongest peak of energy loss can lie far higher. Over 8 eV ε₁ often grazes zero, so the plasmon can be many eV wide, and another zero could have counted. Its energy hasn't been tested against measurement."], "structure": {"cell": {"a": 4.926, "b": 6.686, "c": 14.626}, "sites": [["Mg", "4g", 0, 0.234, 0], ["Mg", "4i", 0, 0, 0.1817], ["Mg", "8l", 0, 0.2433, 0.3624], ["Au", "2b", 0, 0.5, 0.5], ["Sn", "4j", 0.5, 0, 0.3206]], "relaxed_in": "r²SCAN", "starting_structure": "a calculated one from the Alexandria database"}, "values": {"unscreened_plasma_energy_of_free_electrons_eV": 4.29, "least_unscreened_plasma_energy_over_polarisations_eV": 3.79, "polarisation_of_plasmon_and_onset": "along a", "lowest_plasmon_eV": 11.76, "interband_onset_eV": null, "reflectance_percent": {"450 nm": 75, "550 nm": 74, "633 nm": 72, "650 nm": 71}, "permittivity_at_633_nm": {"ε1": -14, "ε2": 48}, "interband_ε2": {"0.5 eV": 38, "0.75 eV": 36, "1 eV": 33, "1.25 eV": 33, "1.5 eV": 53, "2 eV": 45, "3 eV": 13, "5 eV": 2.0}, "plasmonic_quality_−ε1/ε2_at_633_nm": 0.29, "colour_CIELAB": {"L*": 89, "a*": -1, "b*": -1, "C*": 2}, "sunlight_absorbed_by_an_opaque_piece_percent": 31, "daylight_through_a_10_nm_film_percent": 9, "width_of_hyperbolic_range_eV": 0.0, "absorption_of_a_small_sphere_in_water_um2_per_um3": {"400 to 700 nm": 7.6, "700 to 1350 nm": 2.8}, "mean_interband_ε2_from_800_to_2500_nm": 37}, "ground_state": {"method": "r²SCAN", "program": "dft", "energy_above_hull_meV_per_atom": 86, "magnetic_order": "none"}, "notes_on_the_results": {"notes": ["The free electrons' plasma energy is 4.29 eV (4.9 along a, 4.1 along b and 3.8 along c). The plasmon is given for light polarised along a, where the crystal conducts best. That polarisation's ε₁ first rises through zero at 1.04 eV, but with an ε₂ of 28 that is too damped to count as a plasmon. The lowest zero that is sharp, or has little loss, is the plasmon at 11.76 eV.", "Up to 8 eV, the mean ε₂ of the transitions between bands has a local peak of 55 at 1.6 eV. For light polarised along a, the ε₂ of the transitions between bands is already over 1 at 0.3 eV, the lowest energy that is looked at, so no onset is given. A clear window, in which it stays under 1 just above the plasmon, is looked for only where the plasmon lies under 5 eV.", "The absorption of a small sphere of it in water has no strong, clear peak between 0.5 and 5 eV, but rises to 125 μm² per μm³ by 5 eV. The sphere's plasmon needs ε₁ near −3.5 and a small ε₂.", "From 0.57 eV to 1.03 eV, ε₁ is negative for one polarisation and positive for another, and that is the widest of several such stretches. But to count as hyperbolic it has to be larger in size than ε₂ in both, and no such range is 0.05 eV wide. Within that stretch it comes nearest at 0.89 eV, where ε is −14 + 31i along a, 14 + 34i along b and 15 + 41i along c.", "The remaining notes are on the crystal's structure and ground state.", "The crystal's relaxation began in space group C2/m with 11 atoms in the primitive cell, and ended within 0.03 Å of the higher symmetry of space group Immm."]}, "run_times": {"this_property": ["r²SCAN single point with independent-particle optics (11 atoms, 243 k-points, 134 bands, k·p interpolation between the k-points): 48 s on 16 vCPUs (AMD EPYC)."]}}